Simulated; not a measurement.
{"formula": "NaBa3Tc2O9", "space_group": "P-3m1", "property": "relaxed structure and formation energy", "method": {"name": "r²SCAN", "program": "dft", "known_error": "On oxides and halides in our tests, it missed measured formation enthalpies by 0.07 eV per atom and volumes by 1% on average. Its competing phases and elements may have used any of our builds. Put on one zero, their energies agreed within 0.13 meV per atom in nine of ten, but about one magnetic run in fifty ended in another state."}, "notes": ["A learned potential took the relaxation's first steps, and DFT finished it. No distortion of lower symmetry was looked for, except any that an order of spins or orbitals brings, so the crystal may be unstable against one.", "The hull is built from a list of measured and predicted phases of these elements, in the same method. Most of those were relaxed by a learned potential and then loosely by DFT, which in a few left the potential's cell as it was.", "In our tests the cohesive energies of 22 transition metals missed by 0.4 eV per atom on average, and a compound carries its elements' errors in proportion.", "The density takes Tc's mass number as 98.", "The states at the Fermi level are averaged over about 0.1 eV.", "A label such as Ba1 counts that element's sites, in the structure's order.", "The formation energy is relative to bcc Na, bcc Ba, hcp Tc and O₂ molecules.", "Our list of phases has no other structure of this formula, so none was compared.", "Technetium has no stable isotope, so this crystal is radioactive.", "Without a U, r²SCAN can turn an insulating oxide or halide with moments into a metal.", "r²SCAN can give a metal moments that are too large, or that the real one lacks, and can choose the wrong order."], "caution": "Some of these results are doubtful; see the notes after them.", "values": {"formation_energy_eV_per_atom": -2.387, "energy_above_hull_meV_per_atom": 0, "cohesive_energy_eV_per_atom": 5.41, "band_gap_eV": 0.0, "states_at_fermi_level_per_eV_per_atom": 0.22, "unenhanced_sommerfeld_coefficient_mJ_per_K2_per_mol_of_atoms": 0.52, "density_g_per_cm3": 6.24, "volume_Å3_per_atom": 13.75, "magnetic_order": "antiferromagnetic", "kind_of_order_is_decided_in_this_method": false, "net_moment_μB_per_formula_unit": 0.0, "dimensions_of_bonding": 3, "is_polar": false, "nearest_neighbours_Å": {"Tc–O": 1.85, "Na–O": 2.25, "Ba–O": 2.85}, "neighbours": {"Na": "6 O at 2.25 Å [NaO₆ octahedron]", "Ba1": "12 O (6 at 2.85 and 6 at 2.89 Å) [BaO₁₂ cuboctahedron]", "Ba2": "12 O (6 at 2.90 and 6 at 2.94 Å) [BaO₁₂ cuboctahedron]", "Tc": "6 O (3 at 1.85 and 3 at 2.04 Å) [TcO₆ octahedron, uneven bonds]", "O1": "2 Tc at 2.04 Å (180° apart) and 4 Ba (2 at 2.89 and 2 at 2.94 Å)", "O2": "1 Tc at 1.85 Å, 1 Na at 2.25 Å and 4 Ba (1 at 2.85, 2 at 2.90 and 1 at 2.94 Å)"}, "shortest_distances_of_other_pairs_Å": {"Na–Ba": 3.53, "Ba–Tc": 3.53}, "lowest_mixture_of_other_formulas": [{"formula": "NaBa4Tc3O12", "space_group": "P6_3mc", "share_of_atoms": 0.444, "formation_energy_eV_per_atom": -2.377, "structure_is_by_analogy": true}, {"formula": "Na2Ba4Tc2O11", "space_group": "Amm2", "share_of_atoms": 0.422, "formation_energy_eV_per_atom": -2.375, "structure_is_by_analogy": true}, {"formula": "BaTcO4", "space_group": "I4_1/a", "share_of_atoms": 0.133, "formation_energy_eV_per_atom": -2.254, "structure_is_from": "OQMD"}], "energy_above_that_mixture_meV_per_atom": -27}, "structure": {"cell": {"a": 5.774, "c": 7.143}, "sites": [["Na", "1a", 0, 0, 0], ["Ba", "1b", 0, 0, 0.5], ["Ba", "2d", "1/3", "2/3", 0.1607], ["Tc", "2d", "1/3", "2/3", 0.6647], ["O", "3f", 0.5, 0, 0.5], ["O", "6i", 0.1795, 0.8205, 0.8098]], "relaxed_in": "r²SCAN", "before_relaxation": {"source": "a calculated one from the Alexandria database", "space_group": "P-3m1", "cell": {"a": 5.837, "c": 7.237}, "sites": [["Na", "1a", 0, 0, 0], ["Ba", "1b", 0, 0, 0.5], ["Ba", "2d", "1/3", "2/3", 0.1581], ["Tc", "2d", "1/3", "2/3", 0.6613], ["O", "3f", 0.5, 0, 0.5], ["O", "6i", 0.1794, 0.8206, 0.8091]]}}, "notes_on_the_results": {"notes": ["Through its 6 O, Na shares faces with 8 Ba, and corners with 6 Tc. Through its 12 O, Ba1 shares faces with 2 Na, 6 Ba and 6 Tc, and corners with 12 Ba. Through its 12 O, Ba2 shares faces with 3 Na, 6 Ba and 5 Tc, and corners with 12 Ba. Through its 6 O, Tc shares faces with 8 Ba, and corners with 3 Na and 3 Tc (Tc–O–Tc 180°).", "The relaxed crystal is itself among the listed phases, one from Alexandria.", "The magnetic order is undecided, since the states that were compared may fill their orbitals differently.", "In its magnetic order, a distortion strains the crystal by up to 0.6% and shifts atoms by up to 0.01 Å, which is averaged out in the structure that is given. Before that averaging, Tc has 6 O at 1.85 to 2.06 Å."]}, "run_times": {"relaxation_and_ground_state": ["The learned potential PET-MAD, first guess at the structure, which DFT may not use (15 atoms): 13 s on 4 vCPUs (AMD EPYC).", "r²SCAN single point, 10 runs (15 atoms): from 11 s (4×4×4 k-mesh, spin-polarised) to 37 s (72 k-points, spin-polarised, light settings) on 4 vCPUs (Intel Xeon), summing to 3.8 min.", "r²SCAN single point, 10 runs (spin-polarised): from 9 s (30 atoms, 50 k-points, light settings) to 2.4 min (30 atoms, 288 k-points) on 16 vCPUs (Intel Xeon), summing to 6.0 min.", "r²SCAN relaxation, 4 runs (spin-polarised): from 32 s (15 atoms, 243 k-points, 7 steps) to 56 s (30 atoms, 108 k-points, 6 steps) on 16 vCPUs (Intel Xeon), summing to 2.7 min.", "r²SCAN single point with band energies (30 atoms, 288 k-points, bands at 180 k-points, spin-polarised): 3.1 min on 16 vCPUs (Intel Xeon).", "Together these used 3.4 vCPU-hours."]}}